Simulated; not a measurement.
{"title": "Diffusion of O through RuTi, as an interstitial", "series": ["Light impurities in RuTi, between the sites", "O in intermetallic compounds, between the sites"], "method": "Plane-wave PAW DFT in VASP 6.6.1, in a neutral periodic cell of the ideal crystal, of fixed size, with no spin–orbit coupling. The supercells have no spin, though PBEsol tested the guest's main structures for a moment. The learned potentials PET-OMat-S 1.0 and PET-MAD-S 1.6 proposed structures and shaped the optimiser's steps, and give none of the values. r²SCAN relaxed them with quicker settings: a coarse 2×2×2 k-mesh, a smearing of 0.2 eV, a cutoff of 400 eV, and softer PAW datasets, some with fewer semicore shells. Those also gave the guest's force constants, by central differences with the host held still. Its final energies are single points at 500 eV, with the recommended or harder datasets, on a 5×5×5 mesh in the coarse mesh's density (Harris's energy), extrapolated from a smearing of 0.1 eV to none. For those each structure was given any symmetry that it had within 0.1 Å, and stretched to those datasets' lattice, which was relaxed at 800 eV. r²SCAN+rVV10, PBEsol and RPBE gave single points at those structures on the coarse mesh, stretched to each one's own lattice (for r²SCAN+rVV10 only to first order, by the pressure), and take r²SCAN's correction for the mesh and its force constants. Each relaxed its own gases and elements.", "search": "Between them the potentials found 5 forms and tried 39 paths. r²SCAN's runs on those that could matter numbered 5 for single points, 1 for relaxations and 3 for searches for saddles. Each new saddle that converged was followed down to its ends. Twenty random cases were searched again, harder and from another seed but with the same potentials. They gave no path that was over 0.02 eV (1%) lower. The guest may push out a host atom that stays near, but the crystal has no other defect. In a real film, grain boundaries are often much faster than the lattice.", "definitions": "A migration barrier is the highest saddle of the lowest path found on which the guest can travel without end in those directions, over its lowest form. Directions are on the conventional cell's three axes. The diffusivity is a lone interstitial's, from harmonic transition-state theory for each hop found, summed over the crystal's network of them. It counts only the guest's own vibrations, and leaves out the host's, tunnelling, recrossing, expansion, melting and changes of phase. The theory fails where a barrier is under a few kT, and an error of 0.1 eV is 0.75 decades at 400 °C. The activation energy and D₀ are those of the tangent to ln D against 1/kT. The permeability is the interstitials' steady flux times a film's thickness, with 1 bar of each named gas on one side and no guest on the other. It assumes a dilute solution, surfaces in equilibrium with the gases, and that no compound of the guest forms, so under a reactive gas it's only a coefficient, to be scaled down to the guest's real activity. A relaxation volume is the defect's swelling of the crystal at a fixed shape: the rise in the cell's pressure times its volume, over the bulk modulus for an even scaling of the perfect crystal. A free crystal's can differ much where the crystal is anisotropic or its atoms shift under pressure, and a small one even in sign. The strain energy is roughly what the even swelling would release, and hasn't been taken off.", "known_errors": "The main method was set against measurements of B, C, N or O in compounds: 1 of its activation energies was off by 8% (0.17 eV too high). That had too few cases for a verdict. Any other quantity here is unchecked. In tests, a still finer mesh moved barriers by up to 0.04 eV (3%) in eight cases, harder datasets at 600 eV by up to 0.01 eV (1%) in six, and a self-consistent density by as much in five. The fine mesh's own correction can be 0.2 eV (about 10%), so the path that the coarse one chose may not be quite the lowest. The cell's size wasn't tested. Relaxation volumes come from the coarse mesh, and were up to 12% off for five interstitials, and probably about 20% for copper's vacancy, though one doubtful test gave 50%. A hop that seemed to lie well under the highest had only one single point, which can miss its top.", "host": {"name": "RuTi", "structure": "CsCl type", "space_group": "Pm-3m (221)", "r²SCAN lattice constants, Å": [3.072, 3.072, 3.072], "r²SCAN bulk modulus, under a uniform stretch with no relaxation, GPa": 229, "supercell": "108 sites, about 13 Å or more from their images", "formation energy, eV per atom": {"r²SCAN": -0.85, "r²SCAN+rVV10": -0.85, "PBEsol": -0.75, "RPBE": -0.74}, "r²SCAN mean Bader charges, e": {"Ru": -1.43, "Ti": 1.43}}, "traps": "In r²SCAN, the Ru vacancy binds this guest by 2.54 eV. In r²SCAN, the Ti vacancy binds this guest by 1.23 eV. That vacancy isn't a plain one: with the guest a host atom takes another element's site. Such traps lower the effective diffusivity, but not the steady permeation by interstitials.", "values": {"migration barrier in all three dimensions, eV": {"static": {"r²SCAN": 1.86, "r²SCAN+rVV10": 1.89, "PBEsol": 1.78, "RPBE": 1.59}, "with zero-point energies": {"r²SCAN": 1.85, "r²SCAN+rVV10": 1.88, "PBEsol": 1.77, "RPBE": 1.59}}, "agreement": "r²SCAN, r²SCAN+rVV10, PBEsol and RPBE put the lowest static barrier from 1.59 to 1.89 eV, a spread of 16% of r²SCAN's value.", "diffusivity": {"log₁₀ D, with D in m²/s": {"100 °C": {"r²SCAN": -31.5, "r²SCAN+rVV10": -31.9, "PBEsol": -30.4, "RPBE": -28.0}, "400 °C": {"r²SCAN": -20.3, "r²SCAN+rVV10": -20.5, "PBEsol": -19.7, "RPBE": -18.3}, "800 °C": {"r²SCAN": -15.1, "r²SCAN+rVV10": -15.2, "PBEsol": -14.7, "RPBE": -13.8}}, "activation energy at 400 °C, eV": {"r²SCAN": 1.87, "r²SCAN+rVV10": 1.9, "PBEsol": 1.79, "RPBE": 1.61}, "log₁₀ D₀ at 400 °C, with D₀ in m²/s": {"r²SCAN": -6.3, "r²SCAN+rVV10": -6.3, "PBEsol": -6.3, "RPBE": -6.3}}, "log₁₀ of the permeability, in atoms m⁻¹ s⁻¹": {"under O₂": {"100 °C": {"r²SCAN": 13.8, "r²SCAN+rVV10": 14.5, "PBEsol": 14.3, "RPBE": 9.8}, "400 °C": {"r²SCAN": 15.8, "r²SCAN+rVV10": 16.1, "PBEsol": 16.1, "RPBE": 13.5}, "800 °C": {"r²SCAN": 16.8, "r²SCAN+rVV10": 17.0, "PBEsol": 17.0, "RPBE": 15.4}}, "under H₂O and H₂": {"100 °C": {"r²SCAN": -14.4, "r²SCAN+rVV10": -13.8, "PBEsol": -16.0, "RPBE": -17.0}, "400 °C": {"r²SCAN": 1.3, "r²SCAN+rVV10": 1.6, "PBEsol": 0.4, "RPBE": -0.1}, "800 °C": {"r²SCAN": 8.7, "r²SCAN+rVV10": 8.9, "PBEsol": 8.2, "RPBE": 7.8}}}}, "the lowest form, in r²SCAN": {"form": "The guest lies 1.53 Å from the nearest site, which is one of Ru.", "guest's nearest atoms' distances, Å": {"Ru": [1.94, 1.94], "Ti": [2.12, 2.12, 2.12, 2.12]}, "guest's Bader charge, e": -1.28, "guest's Bader volume, Å³": 8.2, "quanta of the guest's vibrations, meV": [33, 33, 101], "relaxation volume, Å³": 9.0, "strain energy of the fixed cell, eV": 0.04, "atoms around the guest (x y z from it, Å)": "Ru 0.00 0.00 1.94; Ru 0.00 0.00 -1.94; Ti -1.50 -1.50 0.00; Ti 1.50 1.50 0.00; Ti -1.50 1.50 0.00; Ti 1.50 -1.50 0.00; Ru -3.06 0.00 -1.56; Ru 0.00 -3.06 -1.56; Ru -3.06 0.00 1.56; Ru 0.00 -3.06 1.56; Ru 0.00 3.06 -1.56; Ru 3.06 0.00 -1.56; Ru 0.00 3.06 1.56; Ru 3.06 0.00 1.56"}, "the highest saddle for travel in all three dimensions, in r²SCAN": {"on a hop in which": "the guest moves 2.17 Å", "form": "The guest lies 1.58 Å from the nearest site, which is one of Ti.", "guest's nearest atoms' distances, Å": {"Ti": [1.84, 1.84], "Ru": [2.02, 2.28, 2.28]}, "guest's Bader charge, e": -1.18, "guest's Bader volume, Å³": 8.2, "quanta of the guest's vibrations across the path, meV": [57, 94], "relaxation volume, Å³": 11.1, "strain energy of the fixed cell, eV": 0.06, "atoms around the guest (x y z from it, Å)": "Ti 1.78 0.31 0.31; Ti -1.78 0.31 0.31; Ru 0.00 -1.43 -1.43; Ru 0.00 1.90 -1.26; Ru 0.00 -1.26 1.90; Ru 0.00 1.89 1.89; Ti -1.54 0.26 -2.82; Ti 1.54 -2.82 0.26; Ti -1.54 -2.82 0.26; Ti 1.54 0.26 -2.82"}, "path": {"about": "These hops can be repeated without end, with any steps between forms that differ by under 0.35 Å, which are taken to have no barrier and aren't listed. Energies here are r²SCAN's with the quicker settings, which can be 0.1 eV or more off, over form A, which is the lowest. A form with no energy wasn't fully relaxed in DFT, and its shape may be a learned potential's.", "forms": {"A": {"energy, eV": 0.0, "form": "The guest lies 1.53 Å from the nearest site, which is one of Ru.", "guest's nearest atoms' distances, Å": {"Ru": [1.94, 1.94], "Ti": [2.12, 2.12, 2.12, 2.12]}}}, "hops": [{"from": "A", "to": "A", "in which": "the guest moves 2.17 Å", "top, eV": 1.78}]}, "run_times": ["a perfect crystal, relaxed in r²SCAN in VASP, 4 runs (2 atoms): 64 to 251 s each on 32 vCPUs (AMD EPYC).", "a perfect crystal, relaxed in PBEsol in VASP, 3 runs (2 atoms): 33 to 151 s each on 32 vCPUs (AMD EPYC, Intel Xeon).", "a perfect crystal, relaxed in RPBE in VASP, 3 runs (2 atoms): 52 to 138 s each on 32 vCPUs (AMD EPYC).", "a perfect crystal, relaxed in r²SCAN+rVV10 in VASP, 3 runs (2 atoms): 94 to 262 s each on 32 vCPUs (AMD EPYC, Intel Xeon).", "a reference gas, relaxed in r²SCAN in VASP, with its vibrations, 3 runs (2 to 3 atoms): 197 to 478 s each on 16 vCPUs (AMD EPYC).", "a reference gas, relaxed in PBEsol in VASP, with its vibrations, 3 runs (2 to 3 atoms): 195 to 297 s each on 16 vCPUs (AMD EPYC, Intel Xeon).", "a reference gas, relaxed in RPBE in VASP, with its vibrations, 3 runs (2 to 3 atoms): 90 to 297 s each on 16 vCPUs (AMD EPYC, Intel Xeon).", "a reference gas, relaxed in r²SCAN+rVV10 in VASP, with its vibrations, 3 runs (2 to 3 atoms): 550 to 1,077 s each on 16 vCPUs (AMD EPYC).", "single points in r²SCAN and r²SCAN+rVV10 in VASP, with Bader charges by critic2, and r²SCAN's levels on the fine mesh, 4 runs (108 to 109 atoms): 5,274 to 8,391 s each on 32 vCPUs (AMD EPYC, Intel Xeon).", "a PBEsol single point in VASP, on the coarse mesh, 4 runs (108 to 109 atoms): 1,110 to 1,807 s each on 16 vCPUs (AMD EPYC).", "a RPBE single point in VASP, on the coarse mesh, 4 runs (108 to 109 atoms): 997 to 1,762 s each on 16 vCPUs (AMD EPYC, Intel Xeon).", "a search for forms and paths with the learned potential PET-OMat-S 1.0, which only proposes structures (109 atoms): 460 s on 8 vCPUs (AMD EPYC).", "a search for forms and paths with the learned potential PET-MAD-S 1.6, which only proposes structures (109 atoms): 431 s on 8 vCPUs (AMD EPYC).", "the choice of the next runs, with any further paths from the learned potential PET-OMat-S 1.0, 6 runs: 2 to 3 s each on 4 vCPUs (AMD EPYC, Intel Xeon).", "a r²SCAN single point in VASP, to screen a proposed structure, 5 runs (109 atoms): 811 to 1,933 s each on 16 vCPUs (AMD EPYC, Intel Xeon).", "a r²SCAN relaxation in VASP, with the guest's force constants (109 atoms): 3,688 s on 32 vCPUs (AMD EPYC).", "a r²SCAN search for a saddle in VASP, with the guest's force constants and a descent to its ends, 3 runs (109 atoms): 4,512 to 16,558 s each on 32 vCPUs (AMD EPYC).", "PBEsol single points in VASP, with and without spin, 2 runs (109 atoms): 2,913 to 3,821 s each on 16 vCPUs (AMD EPYC)."]}